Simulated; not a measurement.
{"formula": "Ga(IO3)3", "space_group": "P6_3", "property": "lattice thermal conductivity", "of": {"temperature_K": 300}, "method": {"name": "the phonons' Boltzmann equation with three-phonon, four-phonon and isotope scattering, and wave-like tunnelling between branches, on forces from r²SCAN", "program": "The DFT code, phono3py 4.13 and FourPhonon 1.3, with our own scripts for the force constants", "known_error": "In our test of r²SCAN near 300 K on 44 crystals that are bonded in three dimensions, it lay typically 13% above single crystals' measured values and 50% above polycrystals', and one in ten was off by a factor of 2."}, "notes": ["The conductivity is a mean over directions, for the perfect lattice as it is at 0 K, whether or not that survives to this temperature.", "The force constants were fitted to the forces in 54 randomly displaced supercells, with Born charges found by perturbation theory with r²SCAN.", "The strongest bonds set the cubic forces' share, which says little of a loosely held atom.", "The carriers' medians are weighted by the heat that each mode carries, and that of the free path needn't be the product of the other two. These medians follow whichever modes still carry the heat, so more scattering can raise them.", "Branches are counted from the lowest at each wavevector.", "The phonons' mesh has 225 wavevectors, and a listed mode's share of the heat is that of all its equivalent wavevectors together. The modes nearest Γ also stand for the longer waves that the mesh misses, so their shares, and those of the lowest frequencies, depend on the mesh.", "Tunnelling between branches is in the conductivity, and is left out of the shares of the heat and of the medians.", "An element's sites are numbered in the order in which the structure lists them.", "Wavevectors q are in the reciprocal axes of the conventional cell.", "The values leave out spin–orbit coupling.", "The remaining notes are on the crystal's structure and ground state.", "The gap in r²SCAN is typically 20 to 30% too narrow, by our tests."], "structure": {"cell": {"a": 9.128, "c": 5.308}, "sites": [["Ga", "2b", "1/3", "2/3", 0], ["I", "6c", 0.0226, 0.3364, 0.642], ["O", "6c", 0.0482, 0.2207, 0.8928], ["O", "6c", 0.127, 0.5498, 0.7894], ["O", "6c", 0.1915, 0.7128, 0.2283]], "relaxed_in": "r²SCAN", "starting_structure": "a measured one from the Crystallography Open Database"}, "values": {"conductivity_W_per_m_K": 1.8, "conductivity_by_axis_W_per_m_K": {"a": 1.8, "b": 1.8, "c": 1.8}, "isotopically_pure_conductivity_W_per_m_K": 1.8, "conductivity_in_100_nm_grains_W_per_m_K": 1.4, "conductivity_by_axis_within_one_100_nm_grain_W_per_m_K": {"a": 1.4, "b": 1.4, "c": 1.4}, "frequency_below_which_heat_is_carried_in_100_nm_grains_cm-1": {"50%": 42, "90%": 133}, "percent_of_heat_by_the_lowest_three_branches_in_100_nm_grains": 69, "lattice_thermal_diffusivity_mm2_per_s": 0.84, "isochoric_heat_capacity_MJ_per_m3_K": 2.15, "heat_carriers": {"median_free_path_nm": 24, "median_speed_km_per_s": 1.9, "median_lifetime_ps": 10, "percent_of_heat_capacity_that_carries_half_the_heat": 0.64}, "frequency_below_which_heat_is_carried_cm-1": {"50%": 35, "90%": 92}, "percent_of_heat_by_frequency_cm-1": {"0 to 25": 31, "25 to 50": 40, "50 to 75": 14, "75 to 100": 5, "100 to 125": 1, "125 to 150": 2, "150 to 175": 1, "175 to 200": 0, "200 to 225": 1, "over 225": 4}, "percent_of_heat_by_branch": {"1": 30, "2": 22, "3": 24, "4": 3, "5": 4, "6": 2, "7 to 78": 14}, "modes_that_carry_the_most_heat": [{"branch": 1, "at": "q = (1/5, 0, 1/9)", "equivalent_wavevectors": 12, "frequency_cm-1": 18, "speed_km_per_s": 2.1, "lifetime_ps": 33, "percent_of_heat": 9.3}, {"branch": 3, "at": "q = (1/5, 0, 0)", "equivalent_wavevectors": 6, "frequency_cm-1": 32, "speed_km_per_s": 3.6, "lifetime_ps": 16, "percent_of_heat": 7.7}, {"branch": 3, "at": "q = (1/5, 0, 1/9)", "equivalent_wavevectors": 12, "frequency_cm-1": 44, "speed_km_per_s": 3.2, "lifetime_ps": 9.8, "percent_of_heat": 6.1}, {"branch": 2, "at": "q = (1/5, 0, 0)", "equivalent_wavevectors": 6, "frequency_cm-1": 22, "speed_km_per_s": 2.3, "lifetime_ps": 28, "percent_of_heat": 5.5}, {"branch": 3, "at": "q = (0, 0, 1/9)", "equivalent_wavevectors": 2, "frequency_cm-1": 24, "speed_km_per_s": 3.3, "lifetime_ps": 45, "percent_of_heat": 5.2}, {"branch": 1, "at": "q = (1/5, 0, 0)", "equivalent_wavevectors": 6, "frequency_cm-1": 18, "speed_km_per_s": 2.1, "lifetime_ps": 26, "percent_of_heat": 4.3}, {"branch": 2, "at": "q = (1/5, 0, 1/9)", "equivalent_wavevectors": 12, "frequency_cm-1": 24, "speed_km_per_s": 1.9, "lifetime_ps": 18, "percent_of_heat": 3.8}, {"branch": 1, "at": "q = (1/5, 1/5, 1/9)", "equivalent_wavevectors": 12, "frequency_cm-1": 32, "speed_km_per_s": 2.1, "lifetime_ps": 12, "percent_of_heat": 2.7}], "heat_capacity_weighted_anharmonic_linewidth_percent_of_frequency": 2.3, "cubic_forces_at_classical_thermal_displacements_percent_of_harmonic": 16, "four_phonon_percent_of_heat_carrying_phonons_scattering": 9, "tunnelling_percent_of_conductivity": 16}, "ground_state": {"method": "r²SCAN", "program": "dft", "energy_above_hull_meV_per_atom": 0, "magnetic_order": "none"}, "notes_on_the_results": {"notes": ["The conductivity would be 8% higher without four-phonon scattering, and 1% higher in the relaxation-time approximation.", "Our own correction for the longest sound waves, which phono3py's mesh samples poorly, gives 15% of the conductivity.", "The grains' walls are taken to scatter every phonon. The conductivity in grains includes 0.30 W/(m K) of tunnelling, which was calculated again with the walls' scattering added to the modes' widths. The values by axis within one grain include tunnelling.", "Tunnelling isn't calculated again for the mean values without four-phonon scattering and with one isotope of each element, but is held at 0.30 W/(m K).", "By the fitted force constants, the lowest optical mode at Γ is 70 cm⁻¹, with 68% of its kinetic energy on I and 30% on O (25% on O1); and the lowest mode of the waves that double the cell, at M, is 33 cm⁻¹, moving the atoms mostly perpendicular to c, with 63% of its kinetic energy on I, 24% on O and 13% on Ga. Under 40 cm⁻¹ the fit can be off by tens of cm⁻¹, and can hide a weak instability. A mode can be low because its atoms are heavy, so these shares needn't show which atom is held most loosely.", "A separate calculation of its harmonic spectrum, by frozen waves, found no imaginary mode at its own wavevectors."]}, "run_times": {"this_property": ["Drawing of randomly displaced supercells: 2 s on 4 vCPUs (AMD EPYC).", "r²SCAN single point, 58 runs: from 10 s (78 atoms, 4 k-points) to 33 s (130 atoms, 4 k-points) on 16 vCPUs, summing to 18 min.", "r²SCAN DFPT permittivity and Born charges with their ground state (26 atoms, 45 k-points, further k-points of its own for the field's response): 22 s on 16 vCPUs (AMD EPYC).", "phono3py and FourPhonon, phonon Boltzmann transport with three-phonon scattering and randomly sampled four-phonon processes, after a fit of force constants to given forces (26 atoms, 225 three-phonon q-points): 2.8 min on 16 vCPUs (AMD EPYC).", "Together these used 5.6 vCPU-hours."]}}